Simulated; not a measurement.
{"formula": "YPtSn2", "space_group": "P4/nmm", "property": "relaxed structure and formation energy", "method": {"name": "r²SCAN", "program": "our DFT code", "known_error": "On alloys and other crystals with few anions or none in our tests, it missed measured formation enthalpies by 0.05 eV per atom and volumes by 1.5% on average. Its competing phases and elements may have used any of our builds. Put on one zero, their energies agreed within 0.13 meV per atom in nine of ten, but about one magnetic run in fifty ended in another state."}, "notes": ["A learned potential took the relaxation's first steps, and DFT finished it. No distortion of lower symmetry was looked for, except any that an order of spins or orbitals brings, so the crystal may be unstable against one.", "The values with spin–orbit coupling rest on a further run, with no atom moved. All the others leave it out. In our tests on six compounds, our DFT code and VASP differed by 0.01 eV per atom on average in the coupling's effect on the formation energy.", "The hull is built from a list of measured and predicted phases of these elements, in the same method. Most of those were relaxed by a learned potential and then loosely by DFT, which in a few left the potential's cell as it was.", "In our tests the cohesive energies of 22 transition metals missed by 0.4 eV per atom on average, and a compound carries its elements' errors in proportion.", "The states at the Fermi level are averaged over about 0.1 eV.", "A label such as Sn1 counts that element's sites, in the structure's order.", "The formation energy is relative to hcp Y (ferromagnetic in r²SCAN, unlike the real metal; the moments lower that metal by about 40 meV per Y atom), fcc Pt and grey Sn.", "r²SCAN puts grey tin, the reference for Sn, about 0.1 eV per atom too far below white tin, the metal (against the real difference in Mehl et al., arXiv:2010.07168). So a metal's formation energy can be about 0.1 eV too high for each Sn atom, as our fit to measured intermetallics also finds, with a wide scatter. That changes its energy above the hull only where elemental Sn is a competing phase."], "values": {"formation_energy_eV_per_atom": -0.802, "energy_above_hull_meV_per_atom": 85, "cohesive_energy_eV_per_atom": 4.88, "band_gap_eV": 0.0, "states_at_fermi_level_per_eV_per_atom": 0.29, "unenhanced_sommerfeld_coefficient_mJ_per_K2_per_mol_of_atoms": 0.68, "density_g_per_cm3": 9.23, "volume_Å3_per_atom": 23.46, "magnetic_order": "none", "formation_energy_with_spin_orbit_eV_per_atom": -0.786, "band_gap_with_spin_orbit_eV": 0.0, "states_at_fermi_level_with_spin_orbit_per_eV_per_atom": 0.28, "dimensions_of_bonding": 3, "is_polar": false, "nearest_neighbours_Å": {"Pt–Sn": 2.63, "Y–Sn": 3.0}, "neighbours": {"Y": "9 Sn (1 at 3.00, 4 at 3.34 and 4 at 3.58 Å) and 4 Pt at 3.18 Å", "Pt": "5 Sn (1 at 2.63 and 4 at 2.78 Å) and 4 Y at 3.18 Å", "Sn1": "4 Pt at 2.78 Å, 4 Sn at 3.08 Å and 4 Y at 3.34 Å [cuboctahedron]", "Sn2": "1 Pt at 2.63 Å, 5 Y (1 at 3.00 and 4 at 3.58 Å) and 4 Sn at 3.30 Å"}, "lowest_mixture_of_other_formulas": [{"formula": "YPtSn", "space_group": "P-62m", "share_of_atoms": 0.75, "formation_energy_eV_per_atom": -1.183, "structure_is_by_analogy": true}, {"formula": "Sn", "share_of_atoms": 0.25}], "energy_above_that_mixture_meV_per_atom": 85}, "structure": {"origin_choice": 2, "cell": {"a": 4.356, "c": 9.89}, "sites": [["Y", "2c", 0.25, 0.25, 0.2558], ["Pt", "2c", 0.25, 0.25, 0.8251], ["Sn", "2a", 0.75, 0.25, 0], ["Sn", "2c", 0.25, 0.25, 0.5593]], "relaxed_in": "r²SCAN", "before_relaxation": {"source": "a calculated one from the Alexandria database", "space_group": "P4/nmm", "origin_choice": 2, "cell": {"a": 4.355, "c": 10.038}, "sites": [["Y", "2c", 0.25, 0.25, 0.2567], ["Pt", "2c", 0.25, 0.25, 0.8214], ["Sn", "2a", 0.75, 0.25, 0], ["Sn", "2c", 0.25, 0.25, 0.5572]]}}, "notes_on_the_results": {"notes": ["Another structure of this formula, one built by analogy with a form of YPtGe₂, in space group Immm, lies 8 meV per atom below the crystal. That structure has a formation energy of −0.810 eV per atom and 23.4 Å³ per atom, and is listed with 16 atoms in its primitive cell. On its own mesh of k-points, that structure's gap is zero in r²SCAN.", "No lower state came from starting with parallel spins."]}, "run_times": {"relaxation_and_ground_state": ["The learned potential PET-MAD, first guess at the structure, which DFT may not use (8 atoms): 13 s on 4 vCPUs (AMD EPYC).", "Our DFT code, r²SCAN single point, 5 runs (8 atoms): from 10 s (192 k-points, light settings) to 20 s (192 k-points, spin-polarised, light settings) on 4 vCPUs (Intel Xeon), summing to 81 s.", "Our DFT code, r²SCAN relaxation (8 atoms, 196 k-points, 5 steps): 25 s on 4 vCPUs (Intel Xeon).", "Our DFT code, r²SCAN single point with band energies (8 atoms, 256 k-points, bands at 126 k-points): 21 s on 4 vCPUs (Intel Xeon).", "Our DFT code, r²SCAN single point with density of states (8 atoms, 147 k-points, 1,176-point k-mesh for the density of states): 16 s on 4 vCPUs (Intel Xeon).", "Our DFT code, r²SCAN+SOC single point with density of states (8 atoms, 147 k-points, 1,176-point k-mesh for the density of states): 32 s on 16 vCPUs (Intel Xeon).", "Together these used 19 vCPU-minutes."]}}